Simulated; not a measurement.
{"formula": "Sc5S7", "space_group": "C2/m", "property": "relaxed structure and formation energy", "method": {"name": "r²SCAN", "program": "dft", "known_error": "On compounds other than oxides and halides in our tests, it missed measured formation enthalpies by 0.06 eV per atom and volumes by 1.6% on average. Its competing phases and elements may have used any of our builds. Put on one zero, their energies agreed within 0.13 meV per atom in nine of ten, but about one magnetic run in fifty ended in another state."}, "notes": ["A learned potential took the relaxation's first steps, and DFT finished it. No distortion of lower symmetry was looked for, except any that an order of spins or orbitals brings, so the crystal may be unstable against one.", "The hull is built from a list of measured and predicted phases of these elements, in the same method. Most of those were relaxed by a learned potential and then loosely by DFT, which in a few left the potential's cell as it was.", "In our tests the cohesive energies of 22 transition metals missed by 0.4 eV per atom on average, and a compound carries its elements' errors in proportion.", "The states at the Fermi level are averaged over about 0.1 eV.", "A label such as Sc1 counts that element's sites, in the structure's order.", "The formation energy is relative to hcp Sc (ferromagnetic in r²SCAN, unlike the real metal; the moments lower that metal by about 40 meV per Sc atom) and orthorhombic S₈.", "Our list of phases has no other structure of this formula, so none was compared."], "structure": {"cell": {"a": 12.052, "b": 3.58, "c": 11.069, "beta": 104.26}, "sites": [["Sc", "2a", 0, 0, 0], ["Sc", "4i", 0.1123, 0, 0.4224], ["Sc", "4i", 0.3003, 0, 0.1852], ["S", "2d", 0, 0.5, 0.5], ["S", "4i", 0.0401, 0, 0.7857], ["S", "4i", 0.2592, 0, 0.6453], ["S", "4i", 0.3419, 0, 0.9489]], "relaxed_in": "r²SCAN", "before_relaxation": {"source": "a calculated one, made by putting other elements into a structure from the Materials Project or the Crystallography Open Database and relaxing it with the learned potential PET-OMat", "space_group": "C2/m", "cell": {"a": 12.091, "b": 3.587, "c": 11.055, "beta": 104.29}, "sites": [["Sc", "2a", 0, 0, 0], ["Sc", "4i", 0.1128, 0, 0.4226], ["Sc", "4i", 0.2998, 0, 0.1858], ["S", "2d", 0, 0.5, 0.5], ["S", "4i", 0.0406, 0, 0.7856], ["S", "4i", 0.259, 0, 0.6456], ["S", "4i", 0.3414, 0, 0.9488]]}}, "values": {"formation_energy_eV_per_atom": -2.158, "energy_above_hull_meV_per_atom": 51, "cohesive_energy_eV_per_atom": 5.56, "band_gap_eV": 0.0, "states_at_fermi_level_per_eV_per_atom": 0.17, "unenhanced_sommerfeld_coefficient_mJ_per_K2_per_mol_of_atoms": 0.4, "density_g_per_cm3": 3.22, "volume_Å3_per_atom": 19.29, "magnetic_order": "none", "dimensions_of_bonding": 3, "is_polar": false, "nearest_neighbours_Å": {"Sc–S": 2.52}, "neighbours": {"Sc1 and Sc2": "6 S at 2.52 to 2.66 Å [ScS₆ octahedron, angles 85 to 95°]", "Sc3": "7 S at 2.59 to 2.81 Å", "S1": "4 Sc at 2.52 Å", "S2": "4 Sc (1 at 2.53, 1 at 2.57 and 2 at 2.59 Å)", "S3": "5 Sc (2 at 2.60, 1 at 2.66 and 2 at 2.81 Å)", "S4": "5 Sc (2 at 2.57, 2 at 2.66 and 1 at 2.78 Å)"}, "shortest_distances_of_other_pairs_Å": {"Sc–Sc": 3.55}, "lowest_mixture_of_other_formulas": [{"formula": "Sc3S4", "space_group": "C2/m", "share_of_atoms": 0.583, "formation_energy_eV_per_atom": -2.217, "structure_is_by_analogy": true}, {"formula": "Sc2S3", "space_group": "Fddd", "share_of_atoms": 0.417, "formation_energy_eV_per_atom": -2.197, "structure_is_from": "the Materials Project"}], "energy_above_that_mixture_meV_per_atom": 51}, "notes_on_the_results": {"notes": ["Through its 6 S, Sc1 shares edges with 8 Sc, and corners with 6 Sc (Sc–S–Sc 125 to 158°). Through its 6 S, Sc2 shares edges with 6 Sc, and corners with 9 Sc (Sc–S–Sc 113 to 180°). Through its 7 S, Sc3 shares faces with 2 Sc, edges with 6 Sc, and corners with 8 Sc.", "The relaxed crystal is itself among the listed phases, one built by analogy with a form of Y₅S₇.", "No lower state came from starting with parallel spins."]}, "run_times": {"relaxation_and_ground_state": ["The learned potential PET-MAD, first guess at the structure, which DFT may not use (12 atoms): 12 s on 4 vCPUs (Intel Xeon).", "r²SCAN single point, 2 runs (12 atoms): 13 s (150 k-points, light settings) and 14 s (48 k-points, spin-polarised) on 4 vCPUs (AMD EPYC).", "r²SCAN single point, 3 runs (12 atoms): from 7 s (150 k-points, spin-polarised, light settings) to 11 s (432 k-points) on 16 vCPUs (AMD EPYC), summing to 27 s.", "r²SCAN relaxation (12 atoms, 180 k-points, 5 steps): 10 s on 16 vCPUs (AMD EPYC).", "r²SCAN single point with band energies (12 atoms, 225 k-points, bands at 264 k-points): 14 s on 16 vCPUs (AMD EPYC).", "Together these used 16 vCPU-minutes."]}}